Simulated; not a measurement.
{"property": "binding of a point defect to a dislocation", "host": "GaSb", "host_structure": "zinc-blende", "dislocation": "30° Shockley partial", "burgers_vector": "1/6⟨112⟩, 2.50 Å long", "line": "⟨110⟩", "glide_plane": "{111}", "core": "Sb core", "form": "glide set, with its core atoms paired along the line", "defect": "Cd in place of Ga", "series": ["Substitutes for Ga, and its vacancy, at the 30° Shockley partial (Sb core) in GaSb, by defect", "Cd in place of Ga at the dislocations of GaSb, by dislocation"], "definition": "The defect's energy in the perfect crystal less that at its best place found at the core, each over the same cell without it, so that a positive value means attraction. The defect is defined by the atoms added and removed, and may take any shape. The main value has the Fermi level at the middle of each method's own gap, and on each side the charge that HSE06 makes stable there, among those found. The cores' own bands keep their filling.", "cell": "A periodic cell of 576 atoms, 17.3 Å long along the line, has two straight dislocations of opposite sign, joined by a ribbon of intrinsic stacking fault. Each lies 21 Å from the nearest other, and the cell was strained to cancel its mean stress, except along the line. The two cores are chemically unlike, and can carry opposite charges, which shifts each one's electrostatic potential. One dislocation takes the defect.", "method": "Plane-wave PAW DFT in our DFT code, at 0 K, with no vibrations or spin–orbit coupling. Every run has a cutoff of 330 eV (the middle of its fade, and below the program's default for many elements), with our DFT code's larger frozen core for Sb, and Gaussian smearing of 0.01 eV. r²SCAN relaxed the structures, at its own lattice. The values in HSE06 and a dielectric-dependent r²SCAN hybrid (6.4% exact exchange, which is 1/ε∞ in r²SCAN) are single points on those. Each supercell's energy follows our DFT code's search for lower electronic states, magnetic ones included. The reference is a perfect supercell of 576 atoms with the same length along the line. Forces are under 0.02 eV/Å, at the k-point (¼, ¼, ¼). Charged cells have Kumagai and Oba's correction, with r²SCAN's static permittivity (a mean of 16.8), and the two cells are aligned by the potential at the atoms farthest from the cores. A charge counts only where our own test finds its carriers bound to the defect, and not spread through the cell or along a core. A carrier that only a hybrid's own relaxation would trap is missed.", "search": "At the core the learned potential PET-MAD made 68 relaxations, from unlike sites and from random leaps. At each charge of the main search another learned potential relaxed 48 starts. DFT relaxed 13 structures: the lowest of those and some sites picked for their strain or bonding, and at other charges its own lowest and some with a bond opened. The perfect crystal was searched likewise, with 3 in DFT.", "known_errors": "This kind of calculation missed its small check against measurements. In Si, r²SCAN binds neutral O 44% and neutral B 90% more strongly than measured, and neutral Au 53% more weakly, though measurements average over sites. A weaker check of sites, mostly against images of nitride alloys, passed with 9 of 10: in eight cases in GaN, AlN and diamond (four from one experiment) r²SCAN puts the solute on the observed side of the core, as its size alone would, and in GaN it picks the dislocation that gathers more Al, but not the one that gathers more Mg. Binding energies in other hosts, and the charge levels, are unchecked. In 15 repeats, a cell with 1.8 times the atoms changed r²SCAN's binding by 0.025 eV (3%) on average, and by up to 0.08 eV (20%) for a charged dopant in GaAs. In 5, a longer line changed it by 0.016 eV (1%) on average. In 29 random cases, two searches from different seeds, one twice as wide and neither with exchanges of atoms, gave main values within 0.05 eV in 25. For a vacancy and an interstitial in SiC they differed by 0.6 and 0.7 eV (19 and 66%). In 6 cases the energy at some charge differed by over 0.1 eV, so the other charges and the levels are less sure. On 67 bindings in 14 semiconductors, r²SCAN in VASP differed by 0.024 eV (2%) on average, and at most by 0.18 eV (43%), for Cu in InP. That leaves out five in which VASP ended in another spin state, and those in which it gave no value. In 58 tests of r²SCAN, PBEsol and RPBE on small cells, these settings gave forces within 0.5% of those at 600 eV with the default cores.", "doubts": ["A charged defect's binding here includes the electrostatic potential of a charged line, which depends on the distance to the other core, and in a real crystal on its screening.", "Some of these results are doubtful; see the notes after them."], "charge": {"at_the_core": -1, "in_the_perfect_crystal": -1}, "binding_energy_eV": {"r²SCAN": 0.42, "HSE06": 0.44, "dielectric-dependent r²SCAN hybrid": 0.43}, "agreement": "All find attraction. They span 0.02 eV, or 5% of their mean size.", "by_charge": {"+1": {"r²SCAN at the core": "leaves holes in a band", "r²SCAN in the perfect crystal": "leaves holes in a band"}, "0": {"r²SCAN at the core": "leaves holes in a band", "r²SCAN in the perfect crystal": "leaves holes in a band"}, "−1": {"r²SCAN at the core": "4 Sb at 2.77–2.81 Å, 0.0 μB", "r²SCAN in the perfect crystal": "4 Sb at 2.75 Å, 0.0 μB", "binding_eV": {"r²SCAN": 0.42, "HSE06": 0.44}}}, "charge_levels": {"about": "Transitions between the charges that count, in eV above the perfect crystal's valence edge, so with no shallow, hydrogen-like ones. HSE06 has only the charges that r²SCAN makes stable in or near its gap, at the core or in the crystal. The core's are given only within the window in which the clean core stays neutral, as judged by the clean array's bands and by opening a bond to trap two carriers.", "r²SCAN": {"crystal's_gap": 0.42, "in_the_perfect_crystal": "none found", "window": [0.09, 0.36], "at_the_core": "none found", "binding_eV_with_the_Fermi_level_at_the_window's_ends": [0.42, 0.42]}, "HSE06": {"crystal's_gap": 0.78, "in_the_perfect_crystal": "none found", "window": [0.1, 0.65], "at_the_core": "none found", "binding_eV_with_the_Fermi_level_at_the_window's_ends": [0.44, 0.44]}}, "by_place": {"about": "r²SCAN's binding at each unlike place that it relaxed, with the charge −1 there and in the perfect crystal.", "columns": ["x from the core's middle (Å)", "y", "the clean site's volume (% over the crystal's)", "nearest atoms", "binding (eV)"], "rows": [[-2.4, 0.0, 7.0, "4 Sb at 2.77–2.81 Å", 0.42], [2.0, -0.1, 7.4, "4 Sb at 2.77–2.81 Å", 0.41], [0.5, 3.4, 4.0, "4 Sb at 2.75–2.83 Å", 0.41], [2.3, 0.0, -0.8, "4 Sb at 2.74–2.77 Å", 0.14], [-8.9, -10.8, 0.1, "4 Sb at 2.75 Å", 0.02, "between the dislocations"], [1.1, -7.4, -2.6, "4 Sb at 2.72–2.74 Å", -0.1]]}, "structures_in_r²SCAN": {"about": "Of the main states. Atoms are given in Å from the guest, with z along the line, and at the core y normal to {111}. The crystal's nearest neighbours are 2.66 Å apart. A Löwdin charge depends on its basis, and suits only a comparison of the two places.", "clean_core": {"period_ang": 8.67, "in_8.67_ang_of_line": {"rings_of_3_4_5_or_7_atoms": {"5": 3}, "atoms_without_their_four_usual_neighbours": {"Sb bonded to 3 Ga and 1 Sb": 2}}, "shortest_and_longest_bonds_ang": {"Ga–Sb": [2.61, 2.76], "Sb–Sb": [2.93, 2.93]}, "least_and_greatest_bond_angle_deg": [92, 123]}, "at_the_core": {"ang_from_the_core's_middle": 2.4, "side": "level with its middle", "clean_site's_Voronoi_volume_percent_over_the_crystal's": 7.0, "clean_site's_neighbours": {"Sb": 4}, "electron's_potential_energy_at_the_clean_site_over_the_far_atoms'_eV": -0.22, "nearest_atoms": "4 Sb at 2.77–2.81 Å", "ang_off_its_site": 0.05, "host_atoms_that_moved_over_0.3_bonds": 0, "Lowdin_charge_e": 1.18, "moment_added_to_the_cell_muB": 0.0, "charge_correction_eV": 0.04, "atoms": ["Cd 0.00 0.00 0.00", "Sb 0.34 2.69 0.58", "Sb -1.27 -0.97 2.27", "Sb -1.49 -1.00 -2.15", "Sb 2.30 -1.17 -1.12", "Ga -0.97 3.52 -1.60", "Ga -0.19 -0.04 -4.21", "Ga 2.23 -3.72 -0.46", "Ga -3.89 -0.03 -2.01", "Ga -3.73 -0.04 2.35", "Ga -1.48 -3.61 2.10", "Ga -0.24 -0.02 4.51", "Sb -0.29 -4.51 -0.15", "Ga -1.53 -3.63 -2.30", "Ga -0.98 3.55 2.69", "Sb 0.27 2.58 -3.78", "Ga 2.88 3.46 0.89", "Ga 4.64 -0.08 -0.81", "Sb 2.18 -1.17 -4.01", "Sb -3.53 2.62 -1.71"]}, "in_the_perfect_crystal": {"nearest_atoms": "4 Sb at 2.75 Å", "ang_off_its_site": 0.0, "host_atoms_that_moved_over_0.3_bonds": 0, "Lowdin_charge_e": 1.2, "moment_added_to_the_cell_muB": 0.0, "charge_correction_eV": 0.04, "atoms": ["Cd 0.00 0.00 0.00", "Sb 1.30 -0.92 2.24", "Sb 1.30 -0.92 -2.24", "Sb 0.00 2.75 0.00", "Sb -2.60 -0.92 0.00", "Ga 0.03 -0.02 4.35", "Ga 0.03 -0.02 -4.35", "Ga -3.79 -0.02 -2.16", "Ga -3.79 -0.02 2.16", "Ga -2.54 -3.54 0.00", "Ga -1.24 3.58 -2.16", "Ga -1.24 3.58 2.16", "Ga 2.50 3.58 0.00", "Ga 1.28 -3.54 -2.20", "Ga 1.28 -3.54 2.20", "Ga 3.77 -0.02 2.20", "Ga 3.77 -0.02 -2.20"]}}, "notes_on_the_results": {"doubts": ["Our DFT code warned of gap_may_close in HSE06 and the dielectric-dependent r²SCAN hybrid."]}, "run_times": ["r²SCAN relaxation of the host alone in the dipole's cell, with a search for lower electronic states, in our DFT code (576 atoms): 65 s on one H100.", "a search of a defect's sites and shapes, with the learned potential PET-MAD, 2 runs (576 atoms): 130 to 286 s each on 16 vCPUs (AMD EPYC, Intel Xeon).", "r²SCAN relaxation of the defect in the dipole's cell, with a search for lower electronic states, in our DFT code, 13 runs (576 atoms): 60 to 136 s each on one H100.", "relaxations with a learned potential, and not DFT, 6 runs (576 atoms): 2 to 8 s each on one shared H100.", "HSE06 single point of the defect in the dipole's cell, with a search for lower electronic states, in our DFT code, 2 runs (576 atoms): 130 to 134 s each on one H100.", "HSE06 single point of the host alone in the dipole's cell, with a search for lower electronic states, in our DFT code (576 atoms): 136 s on one H100.", "r²SCAN relaxation of carriers that the clean core traps, in the dipole's cell, with a search for lower electronic states, in our DFT code, 2 runs (576 atoms): 65 to 72 s each on one H100.", "HSE06 single point of carriers that the clean core traps, in the dipole's cell, with a search for lower electronic states, in our DFT code (576 atoms): 144 s on one H100.", "dielectric-dependent r²SCAN hybrid single point of the defect in the dipole's cell, with a search for lower electronic states, in our DFT code (576 atoms): 174 s on one H100.", "dielectric-dependent r²SCAN hybrid single point of the host alone in the dipole's cell, with a search for lower electronic states, in our DFT code (576 atoms): 178 s on one H100.", "r²SCAN relaxation of the host alone in the perfect supercell, with a search for lower electronic states, in our DFT code (576 atoms): 57 s on one H100.", "r²SCAN relaxation of the defect in the perfect supercell, with a search for lower electronic states, in our DFT code, 3 runs (576 atoms): 59 to 128 s each on one H100.", "HSE06 single point of the defect in the perfect supercell, with a search for lower electronic states, in our DFT code (576 atoms): 134 s on one H100.", "HSE06 single point of the host alone in the perfect supercell, with a search for lower electronic states, in our DFT code (576 atoms): 136 s on one H100.", "dielectric-dependent r²SCAN hybrid single point of the defect in the perfect supercell, with a search for lower electronic states, in our DFT code (576 atoms): 165 s on one H100.", "dielectric-dependent r²SCAN hybrid single point of the host alone in the perfect supercell, with a search for lower electronic states, in our DFT code (576 atoms): 161 s on one H100."]}